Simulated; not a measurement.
{"material": "Al₀.₅Ga₀.₅N/In₀.₀₆₂₅Al₀.₈₁₂₅Ga₀.₁₂₅N on AlN(0001)", "family": "junctions of wurtzite nitrides and oxides", "design": {"substrate": "AlN", "face": "0001", "first": "Al0.5Ga0.5N", "second": "In0.0625Al0.8125Ga0.125N"}, "junction": "Al₀.₅Ga₀.₅N/In₀.₀₆₂₅Al₀.₈₁₂₅Ga₀.₁₂₅N on AlN(0001)", "substrate": "AlN", "face": "0001", "method": "VASP. Each layer is strained to the substrate's lattice and relaxed in r²SCAN+rVV10. Its band edges are HSE06's, plus the shift that spin–orbit coupling gives the valence edge in r²SCAN. A superlattice of the two, relaxed in r²SCAN, lines them up. An alloy's conduction edge is the centre of its lowest unfolded valley.", "check_against_measurements": {"summary": "Against ten measured wurtzite junctions, all with GaN or ZnO as one side, changes in the barrier for holes were worse than predicting none. That comes from ScAlN on GaN, which missed a second-hand value (Jin et al., 2020, as quoted by Lonergan et al., 2026) by 0.79 eV. Our DFT code gives the same barrier within 0.01, and the cause is unchecked. Scandium was left out of these rules after that was seen. The other nine missed by 0.07 on average, where their measured barriers average only 0.11 and none is over 0.25, so they miss the bar too. Of four barriers for electrons, two came out at about half the measured value, and one at over twice it. Larger barriers are unchecked, and the gaps weren't scored.", "properties": {"barrier for electrons": {"bar": "missed, with only four measured junctions against the six needed, which were 0.18 eV off on barriers that average 0.33", "least_change_taken_as_resolved": "0.35 eV"}, "barrier for holes": {"bar": "missed, with an error in a change of 0.25 eV, or 0.09 without one junction with scandium, where predicting no change has 0.17 and the bar is half of that", "least_change_taken_as_resolved": "0.35 eV"}}, "failed": {"barrier for holes, counting one junction with scandium, which was then left out of the family": "an error in a change of 0.25 eV, against a bar of 0.09 and 0.17 for predicting no change"}}, "limits": "The atoms are at rest and the interfaces abrupt. Each layer is taken as coherent and uniform, whether or not it could be grown so. This method's gaps are mostly too small, by up to about 0.3 eV in cubic III–V compounds, 0.5 in cubic II–VI ones and 0.9 in ZnO, so it can close a narrow gap that is really open. On this polar face the layers' polarisation gives them fields. The barriers are the steps at the interfaces, without those. An alloy's small cell can split its top valence bands without any strain, which lifts its valence edge. The small cell also mixes the valleys, so the conduction edge can lie 0.3 eV above the cell's lowest level, and is then uncertain by about 0.1. The line-up is the mean over two cuts of the alloy's cell, of which the first is shown.", "definition": "A barrier is the step in energy that a carrier meets in passing from the first layer into the second, as the mean of the superlattice's two interfaces. For electrons it is the second layer's conduction edge less the first's, and for holes the first layer's valence edge less the second's.", "barriers_eV": {"HSE06": {"electrons": 0.171, "holes": 0.209}, "HSE06 with spin–orbit coupling": {"electrons": 0.171, "holes": 0.203}}, "alignment_as_calculated": "of type I, with both carriers in the first layer, though its smaller barrier is near enough to zero for the method's error to change the type", "fields_along_0001_in_the_superlattices_layers_MV_per_cm": [-0.9, 1.1], "first_layer": {"material": "Al0.5Ga0.5N", "cell": "one special quasirandom structure of 32 atoms", "unstrained_a_by_Vegards_law_A": 3.142, "mean_strain_in_plane_percent": -1.27, "strain_along_growth_axis_percent": 0.79, "mean_tensile_stress_in_plane_GPa": -6.0, "mean_bond_lengths_A": {"Al–N": 1.881, "Ga–N": 1.932}, "band_gap_eV": {"HSE06": 4.369, "HSE06 with spin–orbit coupling": 4.367}, "HSE06_valleys_above_conduction_edge_eV": {"Γ": [0.0], "U": [1.34, 1.36, 1.35], "K": [1.73], "M": [2.31, 2.36, 2.34]}, "r2SCAN_splitting_of_top_two_valence_bands_by_strain_and_the_cells_low_symmetry_eV": 0.024, "structure_before_relaxing": {"cell_A": [[6.204, 0.0, 0.0], [-3.102, 5.373, 0.0], [0.0, 0.0, 10.23]], "symbols": ["Al", "N", "Al", "N", "Ga", "N", "Ga", "N", "Al", "N", "Al", "N", "Ga", "N", "Ga", "N", "Al", "N", "Ga", "N", "Al", "N", "Ga", "N", "Ga", "N", "Al", "N", "Ga", "N", "Al", "N"], "positions_A": [[-0.0, 1.791, 1.279], [-0.0, 1.791, 3.197], [1.551, 0.895, 3.836], [1.551, 0.895, 0.639], [-0.0, 1.791, 6.394], [-0.0, 1.791, 8.312], [1.551, 0.895, 8.952], [1.551, 0.895, 5.755], [-1.551, 4.477, 1.279], [-1.551, 4.477, 3.197], [-0.0, 3.582, 3.836], [-0.0, 3.582, 0.639], [-1.551, 4.477, 6.394], [-1.551, 4.477, 8.312], [-0.0, 3.582, 8.952], [-0.0, 3.582, 5.755], [3.102, 1.791, 1.279], [3.102, 1.791, 3.197], [4.653, 0.895, 3.836], [4.653, 0.895, 0.639], [3.102, 1.791, 6.394], [3.102, 1.791, 8.312], [4.653, 0.895, 8.952], [4.653, 0.895, 5.755], [1.551, 4.477, 1.279], [1.551, 4.477, 3.197], [3.102, 3.582, 3.836], [3.102, 3.582, 0.639], [1.551, 4.477, 6.394], [1.551, 4.477, 8.312], [3.102, 3.582, 8.952], [3.102, 3.582, 5.755]]}, "structure_after_relaxing": {"cell_A": [[6.204, 0.0, 0.0], [-3.102, 5.373, 0.0], [0.0, 0.0, 10.232]], "symbols": ["Al", "N", "Al", "N", "Ga", "N", "Ga", "N", "Al", "N", "Al", "N", "Ga", "N", "Ga", "N", "Al", "N", "Ga", "N", "Al", "N", "Ga", "N", "Ga", "N", "Al", "N", "Ga", "N", "Al", "N"], "positions_A": [[0.003, 1.789, 1.298], [0.032, 1.808, 3.186], [1.555, 0.896, 3.806], [1.553, 0.894, 0.707], [0.01, 1.792, 6.377], [0.005, 1.792, 8.314], [1.558, 0.897, 8.981], [1.589, 0.913, 5.702], [-1.559, 4.475, 1.295], [-1.557, 4.477, 3.196], [-0.007, 3.581, 3.807], [-0.036, 3.563, 0.695], [-1.553, 4.479, 6.377], [-1.585, 4.462, 8.326], [-0.005, 3.584, 8.981], [-0.002, 3.583, 5.691], [3.099, 1.798, 1.286], [3.068, 1.815, 3.171], [4.648, 0.903, 3.831], [4.652, 0.936, 0.687], [3.093, 1.796, 6.38], [3.095, 1.831, 8.276], [4.644, 0.903, 8.963], [4.618, 0.915, 5.775], [1.561, 4.472, 1.291], [1.556, 4.44, 3.235], [3.109, 3.576, 3.823], [3.141, 3.559, 0.623], [1.554, 4.467, 6.387], [1.583, 4.456, 8.342], [3.106, 3.574, 8.96], [3.105, 3.54, 5.709]]}}, "second_layer": {"material": "In0.0625Al0.8125Ga0.125N", "cell": "one special quasirandom structure of 32 atoms", "unstrained_a_by_Vegards_law_A": 3.139, "mean_strain_in_plane_percent": -1.18, "strain_along_growth_axis_percent": 0.82, "mean_tensile_stress_in_plane_GPa": -5.5, "mean_bond_lengths_A": {"Al–N": 1.885, "Ga–N": 1.936, "In–N": 2.074}, "band_gap_eV": {"HSE06": 4.749, "HSE06 with spin–orbit coupling": 4.742}, "HSE06_valleys_above_conduction_edge_eV": {"Γ": [0.0], "U": [1.16, 1.14, 1.14], "K": [1.32], "M": [2.03, 2.03, 2.03]}, "r2SCAN_splitting_of_top_two_valence_bands_by_strain_and_the_cells_low_symmetry_eV": 0.032, "structure_before_relaxing": {"cell_A": [[6.204, 0.0, 0.0], [-3.102, 5.373, 0.0], [0.0, 0.0, 10.158]], "symbols": ["Al", "N", "In", "N", "Al", "N", "Al", "N", "Al", "N", "Al", "N", "Al", "N", "Al", "N", "Al", "N", "Al", "N", "Ga", "N", "Al", "N", "Al", "N", "Al", "N", "Al", "N", "Ga", "N"], "positions_A": [[-0.0, 1.791, 1.27], [-0.0, 1.791, 3.174], [1.551, 0.895, 3.809], [1.551, 0.895, 0.635], [-0.0, 1.791, 6.349], [-0.0, 1.791, 8.253], [1.551, 0.895, 8.888], [1.551, 0.895, 5.714], [-1.551, 4.477, 1.27], [-1.551, 4.477, 3.174], [-0.0, 3.582, 3.809], [-0.0, 3.582, 0.635], [-1.551, 4.477, 6.349], [-1.551, 4.477, 8.253], [-0.0, 3.582, 8.888], [-0.0, 3.582, 5.714], [3.102, 1.791, 1.27], [3.102, 1.791, 3.174], [4.653, 0.895, 3.809], [4.653, 0.895, 0.635], [3.102, 1.791, 6.349], [3.102, 1.791, 8.253], [4.653, 0.895, 8.888], [4.653, 0.895, 5.714], [1.551, 4.477, 1.27], [1.551, 4.477, 3.174], [3.102, 3.582, 3.809], [3.102, 3.582, 0.635], [1.551, 4.477, 6.349], [1.551, 4.477, 8.253], [3.102, 3.582, 8.888], [3.102, 3.582, 5.714]]}, "structure_after_relaxing": {"cell_A": [[6.204, 0.0, 0.0], [-3.102, 5.373, 0.0], [0.0, 0.0, 10.169]], "symbols": ["Al", "N", "In", "N", "Al", "N", "Al", "N", "Al", "N", "Al", "N", "Al", "N", "Al", "N", "Al", "N", "Al", "N", "Ga", "N", "Al", "N", "Al", "N", "Al", "N", "Al", "N", "Ga", "N"], "positions_A": [[-0.014, 1.801, 1.218], [-0.119, 1.864, 3.091], [1.546, 0.897, 3.839], [1.549, 0.893, 0.644], [-0.021, 1.804, 6.404], [-0.015, 1.797, 8.302], [1.541, 0.89, 8.896], [1.516, 0.878, 5.939], [-1.542, 4.462, 1.233], [-1.544, 4.341, 3.103], [-0.01, 3.574, 3.792], [0.013, 3.59, 0.615], [-1.548, 4.454, 6.394], [-1.52, 4.48, 8.281], [0.006, 3.585, 8.895], [-0.006, 3.576, 5.718], [3.117, 1.791, 1.23], [3.222, 1.857, 3.107], [4.659, 0.907, 3.779], [4.655, 0.878, 0.625], [3.129, 1.803, 6.4], [3.11, 1.758, 8.34], [4.657, 0.882, 8.908], [4.694, 0.884, 5.692], [1.544, 4.479, 1.275], [1.547, 4.477, 3.19], [3.114, 3.579, 3.778], [3.09, 3.591, 0.685], [1.549, 4.479, 6.321], [1.513, 4.499, 8.224], [3.088, 3.595, 8.916], [3.11, 3.62, 5.698]]}}, "superlattice_before_relaxing": {"cell_A": [[6.204, 0.0, 0.0], [-3.102, 5.373, 0.0], [0.0, 0.0, 30.601]], "symbols": ["Al", "N", "Al", "N", "Ga", "N", "Ga", "N", "Al", "N", "Al", "N", "Ga", "N", "Ga", "N", "Al", "N", "Ga", "N", "Al", "N", "Ga", "N", "Ga", "N", "Al", "N", "Ga", "N", "Al", "N", "Al", "N", "Al", "N", "Al", "N", "Al", "N", "Al", "N", "Ga", "N", "Ga", "N", "Al", "N", "Al", "N", "In", "N", "Al", "N", "Al", "N", "Al", "N", "Al", "N", "Al", "N", "Al", "N", "Al", "N", "Al", "N", "Ga", "N", "Al", "N", "Al", "N", "Al", "N", "Al", "N", "Ga", "N", "Al", "N", "In", "N", "Al", "N", "Al", "N", "Al", "N", "Al", "N", "Al", "N", "Al", "N"], "positions_A": [[0.003, 1.789, 1.298], [0.032, 1.808, 3.186], [1.555, 0.896, 3.806], [1.553, 0.894, 0.707], [0.01, 1.792, 6.377], [0.005, 1.792, 8.314], [1.558, 0.897, 8.981], [1.589, 0.913, 5.702], [-1.559, 4.475, 1.295], [-1.557, 4.477, 3.196], [-0.007, 3.581, 3.807], [-0.036, 3.563, 0.695], [-1.553, 4.479, 6.377], [-1.585, 4.462, 8.326], [-0.005, 3.584, 8.981], [-0.002, 3.583, 5.691], [3.099, 1.798, 1.286], [3.068, 1.815, 3.171], [4.648, 0.903, 3.831], [4.652, 0.936, 0.687], [3.093, 1.796, 6.38], [3.095, 1.831, 8.276], [4.644, 0.903, 8.963], [4.618, 0.915, 5.775], [1.561, 4.472, 1.291], [1.556, 4.44, 3.235], [3.109, 3.576, 3.823], [3.141, 3.559, 0.623], [1.554, 4.467, 6.387], [1.583, 4.456, 8.342], [3.106, 3.574, 8.96], [3.105, 3.54, 5.709], [0.003, 1.789, 11.53], [0.032, 1.808, 13.417], [1.555, 0.896, 14.038], [1.553, 0.894, 10.939], [-1.559, 4.475, 11.527], [-1.557, 4.477, 13.428], [-0.007, 3.581, 14.039], [-0.036, 3.563, 10.927], [3.099, 1.798, 11.518], [3.068, 1.815, 13.403], [4.648, 0.903, 14.063], [4.652, 0.936, 10.919], [1.561, 4.472, 11.523], [1.556, 4.44, 13.467], [3.109, 3.576, 14.055], [3.141, 3.559, 10.854], [-0.014, 1.801, 16.566], [-0.119, 1.864, 18.439], [1.546, 0.897, 19.187], [1.549, 0.893, 15.992], [-0.021, 1.804, 21.752], [-0.015, 1.797, 23.65], [1.541, 0.89, 24.244], [1.516, 0.878, 21.287], [-1.542, 4.462, 16.58], [-1.544, 4.341, 18.451], [-0.01, 3.574, 19.14], [0.013, 3.59, 15.963], [-1.548, 4.454, 21.742], [-1.52, 4.48, 23.629], [0.006, 3.585, 24.243], [-0.006, 3.576, 21.066], [3.117, 1.791, 16.578], [3.222, 1.857, 18.455], [4.659, 0.907, 19.127], [4.655, 0.878, 15.973], [3.129, 1.803, 21.747], [3.11, 1.758, 23.687], [4.657, 0.882, 24.255], [4.694, 0.884, 21.04], [1.544, 4.479, 16.623], [1.547, 4.477, 18.538], [3.114, 3.579, 19.125], [3.09, 3.591, 16.032], [1.549, 4.479, 21.669], [1.513, 4.499, 23.572], [3.088, 3.595, 24.263], [3.11, 3.62, 21.046], [-0.014, 1.801, 26.735], [-0.119, 1.864, 28.607], [1.546, 0.897, 29.356], [1.549, 0.893, 26.16], [-1.542, 4.462, 26.749], [-1.544, 4.341, 28.62], [-0.01, 3.574, 29.309], [0.013, 3.59, 26.131], [3.117, 1.791, 26.747], [3.222, 1.857, 28.624], [4.659, 0.907, 29.296], [4.655, 0.878, 26.141], [1.544, 4.479, 26.791], [1.547, 4.477, 28.707], [3.114, 3.579, 29.294], [3.09, 3.591, 26.201]]}, "superlattice_after_relaxing": {"cell_A": [[6.204, 0.0, 0.0], [-3.102, 5.373, 0.0], [0.0, 0.0, 30.601]], "symbols": ["Al", "N", "Al", "N", "Ga", "N", "Ga", "N", "Al", "N", "Al", "N", "Ga", "N", "Ga", "N", "Al", "N", "Ga", "N", "Al", "N", "Ga", "N", "Ga", "N", "Al", "N", "Ga", "N", "Al", "N", "Al", "N", "Al", "N", "Al", "N", "Al", "N", "Al", "N", "Ga", "N", "Ga", "N", "Al", "N", "Al", "N", "In", "N", "Al", "N", "Al", "N", "Al", "N", "Al", "N", "Al", "N", "Al", "N", "Al", "N", "Al", "N", "Ga", "N", "Al", "N", "Al", "N", "Al", "N", "Al", "N", "Ga", "N", "Al", "N", "In", "N", "Al", "N", "Al", "N", "Al", "N", "Al", "N", "Al", "N", "Al", "N"], "positions_A": [[-0.017, 1.801, 1.313], [0.02, 1.817, 3.2], [1.558, 0.897, 3.786], [1.551, 0.89, 0.87], [0.016, 1.792, 6.379], [0.007, 1.792, 8.322], [1.56, 0.898, 8.989], [1.592, 0.915, 5.695], [-1.551, 4.45, 1.316], [-1.551, 4.462, 3.214], [-0.002, 3.582, 3.824], [-0.04, 3.556, 0.614], [-1.552, 4.483, 6.377], [-1.585, 4.463, 8.333], [-0.007, 3.584, 8.987], [0.005, 3.587, 5.706], [3.122, 1.803, 1.303], [3.086, 1.82, 3.186], [4.651, 0.898, 3.846], [4.656, 0.939, 0.618], [3.094, 1.798, 6.382], [3.096, 1.833, 8.284], [4.645, 0.906, 8.975], [4.62, 0.912, 5.79], [1.554, 4.473, 1.255], [1.555, 4.438, 3.219], [3.109, 3.577, 3.829], [3.145, 3.558, 0.604], [1.558, 4.468, 6.406], [1.585, 4.457, 8.363], [3.109, 3.574, 8.972], [3.103, 3.544, 5.717], [0.006, 1.791, 11.544], [0.037, 1.81, 13.435], [1.552, 0.896, 14.07], [1.554, 0.894, 10.954], [-1.557, 4.476, 11.542], [-1.555, 4.479, 13.45], [-0.002, 3.582, 14.058], [-0.038, 3.562, 10.938], [3.099, 1.799, 11.538], [3.066, 1.815, 13.431], [4.653, 0.897, 14.071], [4.652, 0.939, 10.936], [1.561, 4.471, 11.527], [1.555, 4.437, 13.47], [3.105, 3.582, 14.068], [3.145, 3.558, 10.871], [-0.01, 1.807, 16.568], [-0.117, 1.866, 18.436], [1.546, 0.894, 19.177], [1.552, 0.897, 15.984], [-0.025, 1.806, 21.738], [-0.017, 1.797, 23.638], [1.539, 0.89, 24.234], [1.514, 0.879, 21.276], [-1.55, 4.459, 16.559], [-1.549, 4.339, 18.433], [-0.011, 3.578, 19.125], [0.006, 3.587, 15.947], [-1.549, 4.455, 21.733], [-1.522, 4.481, 23.621], [0.005, 3.585, 24.235], [-0.008, 3.579, 21.053], [3.112, 1.805, 16.577], [3.218, 1.863, 18.45], [4.657, 0.907, 19.11], [4.652, 0.889, 16.012], [3.127, 1.804, 21.736], [3.108, 1.758, 23.678], [4.655, 0.882, 24.246], [4.691, 0.884, 21.027], [1.55, 4.47, 16.593], [1.548, 4.475, 18.517], [3.111, 3.583, 19.119], [3.096, 3.585, 15.957], [1.546, 4.481, 21.661], [1.511, 4.499, 23.563], [3.086, 3.595, 24.256], [3.108, 3.623, 21.038], [-0.015, 1.797, 26.731], [-0.118, 1.857, 28.606], [1.549, 0.892, 29.362], [1.547, 0.891, 26.151], [-1.545, 4.462, 26.741], [-1.546, 4.341, 28.61], [-0.013, 3.571, 29.297], [0.012, 3.587, 26.126], [3.114, 1.788, 26.737], [3.219, 1.85, 28.611], [4.654, 0.908, 29.297], [4.654, 0.876, 26.133], [1.542, 4.478, 26.787], [1.547, 4.476, 28.709], [3.117, 3.571, 29.287], [3.088, 3.589, 26.194]]}, "run_times": ["r²SCAN+rVV10 relaxation of a strained layer in VASP, 2 runs (32 atoms): 785 to 937 s each on 16 vCPUs (AMD EPYC, Intel Xeon).", "r²SCAN and HSE06 levels of a strained layer in VASP, 2 runs (32 atoms): 836 to 1,440 s each on 16 vCPUs (AMD EPYC).", "r²SCAN levels of a strained layer, without and with spin–orbit coupling, in VASP, 2 runs (32 atoms): 646 to 1,133 s each on 16 vCPUs (Intel Xeon).", "r²SCAN relaxation of the superlattice in VASP, 2 runs (96 atoms): 2,775 to 2,807 s each on 60 vCPUs (AMD EPYC)."]}